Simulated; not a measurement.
{"formula": "Ba2SrWO6", "space_group": "C2/m", "property": "lattice thermal conductivity", "of": {"temperature_K": 300}, "method": {"name": "harmonic phonons by finite displacements in r²SCAN", "program": "Our DFT code for the forces and phonopy 4.13 for the interpolation, with our own scripts for the force constants and sums", "known_error": "In our tests of r²SCAN, 11 of 136 crystals with a measured structure had an imaginary mode, and in 7 crystals whose lowest mode was at 20i to 73i cm⁻¹, VASP's lay within 9 cm⁻¹ of it."}, "notes": ["Wavevectors q are in the reciprocal axes of the conventional cell.", "The values leave out spin–orbit coupling.", "The remaining notes are on the crystal's structure and ground state.", "In a wide-gap oxide of Ti, V, Nb, Ta, Mo or W, the gap in r²SCAN is typically 0 to 15% below the measured edge of absorption, by our tests."], "structure": {"cell": {"a": 10.444, "b": 6.036, "c": 6.138, "beta": 125.03}, "sites": [["Ba", "4i", 0.2477, 0, 0.7409], ["Sr", "2a", 0, 0, 0], ["W", "2d", 0, 0.5, 0.5], ["O", "4i", 0.2815, 0, 0.2089], ["O", "8j", 0.0404, 0.2749, 0.3233]], "relaxed_in": "r²SCAN", "starting_structure": "a calculated one from the Materials Project"}, "values": {"conductivity_W_per_m_K": null}, "ground_state": {"method": "r²SCAN", "program": "our DFT code", "energy_above_hull_meV_per_atom": 0, "magnetic_order": "none"}, "notes_on_the_results": {"notes": ["No conductivity was calculated, since the Boltzmann equation needs every phonon to be real.", "There are imaginary modes at 1 of the 6 wavevectors that were calculated. The lowest calculated mode is 21i cm⁻¹ at the zone-boundary point q = (1, 0, 0). It has 59% of its kinetic energy on Ba and 41% on O, and moves the atoms mostly along b. O moves furthest. So the crystal would probably distort at 0 K, unless zero-point motion prevents it. Heat can make such a structure stable, which harmonic phonons can't show."]}, "run_times": {"this_property": ["Our DFT code, r²SCAN single point, 23 runs (10 atoms, 128 k-points): 14 to 22 s each on 4 vCPUs (AMD EPYC), summing to 7.3 min.", "Our DFT code, r²SCAN single point, 62 runs (20 atoms, 64 k-points): 10 to 20 s each on 16 vCPUs (AMD EPYC), summing to 15 min.", "Our DFT code, r²SCAN DFPT permittivity and Born charges with their ground state (10 atoms, 4×4×4 k-mesh, further k-points of its own for the field's response): 11 s on 16 vCPUs (AMD EPYC).", "phonopy, phonon spectrum and thermal properties from given force constants (10 atoms): 4 s on 4 vCPUs (AMD EPYC).", "phonopy, phonon density of states from given force constants (10 atoms): 3 s on 4 vCPUs (AMD EPYC).", "Together these used 4.4 vCPU-hours."]}}